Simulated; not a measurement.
{"formula": "FeCo2Al4", "space_group": "I4/mmm", "property": "magnetic moments under pressure", "method": {"name": "r²SCAN, from cells of slightly less and more volume with the shape and atoms relaxed, at 0 K", "program": "dft", "known_error": "In our tests of r²SCAN on three strongly magnetic metals, the net moment's fall with pressure was within 12% of the measured one in two of them, but three times too small in YFe₂, and in 29 crystals whose d ln m/d ln V was 1 or more, another meta-GGA found no magnetic order in half, and typically differed by a factor of two in the rest."}, "notes": ["The remaining notes are on the crystal's structure and ground state.", "r²SCAN puts the magnetic metals Cr, Fe and Co too low in energy beside many of their compounds, so one that has been made can seem unstable, most of all where that element is among its competing phases.", "r²SCAN can give a metal moments that are too large, or that the real one lacks, and can choose the wrong order."], "values": {"log_moment_slope_with_log_volume": 3.37, "hydrostatic_bulk_modulus_GPa": 132}, "structure": {"cell": {"a": 5.644, "c": 5.737}, "sites": [["Fe", "2a", 0, 0, 0], ["Co", "4c", 0, 0.5, 0], ["Al", "8f", 0.25, 0.25, 0.25]], "relaxed_in": "r²SCAN", "starting_structure": "a calculated one from the Alexandria database"}, "ground_state": {"method": "r²SCAN", "program": "dft", "energy_above_hull_meV_per_atom": 90, "magnetic_order": "ferrimagnetic"}, "notes_on_the_results": {"notes": ["With 2% less and more volume (steps of 0.02 in ln V), and the shape and atoms relaxed, in the same magnetic order, the pressure changes by +2.75 and −2.52 GPa, which is a bulk modulus of 132 GPa. Each 1% of volume changes a by 0.32% and c by 0.36%.", "The integral of the spin density's size, which is 0.58 μB per atom, changes by −6.92% when squeezed and by +6.57% when stretched, so d ln m/d ln V is 3.37. The net moment changes by −0.002 and +0.001 μB per formula unit."]}, "run_times": {"this_property": ["r²SCAN relaxation in a fixed cell, 5 runs (7 atoms, 10×10×10 k-mesh, spin-polarised, 1 step): 7 to 10 s each on 16 vCPUs (AMD EPYC), summing to 43 s."]}}